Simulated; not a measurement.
{"formula": "LiYSc4S8", "space_group": "R3m", "property": "spin–orbit splittings at the band edges", "method": {"name": "r²SCAN with spin–orbit coupling", "program": "dft", "known_error": "In our tests on 11 semiconductors with no atom heavier than tellurium, r²SCAN's split-off energies were typically 5% under the measured ones (in Carrier and Wei, arXiv:cond-mat/0403409), while its gaps are usually too narrow, and its spin splittings have had only one test against measurement (Sakano et al., arXiv:1205.3005)."}, "notes": ["The bands, and so the gap, were made self-consistent with spin–orbit coupling, with no atom moved.", "The remaining notes are on the crystal's structure and ground state.", "The gap in r²SCAN is typically 20 to 30% too narrow, by our tests."], "structure": {"cell": {"a": 7.579, "c": 18.996}, "sites": [["Li", "3a", 0, 0, 0], ["Y", "3a", 0, 0, 0.3713], ["Sc", "3a", 0, 0, 0.7476], ["Sc", "9b", 0.1591, 0.8409, 0.2099], ["S", "3a", 0, 0, 0.1332], ["S", "3a", 0, 0, 0.6162], ["S", "9b", 0.1607, 0.8393, 0.4641], ["S", "9b", 0.173, 0.827, 0.951]], "relaxed_in": "r²SCAN", "starting_structure": "a calculated one from the Alexandria database"}, "values": {"r²SCAN_gap_without_the_coupling_eV": 2.14, "r²SCAN_gap_with_the_coupling_eV": 2.11, "valence_top_at": "Γ", "conduction_bottom_at": "Γ", "valence_split_off_energy_eV": 0.082, "valence_spin_splitting_meV": 0, "valence_spin_splitting_coefficient_α_eV_Å": "under 0.05", "conduction_spin_splitting_meV": 0, "conduction_spin_splitting_coefficient_α_eV_Å": "under 0.05"}, "ground_state": {"method": "r²SCAN", "program": "dft", "energy_above_hull_meV_per_atom": 65, "magnetic_order": "none"}, "notes_on_the_results": {"notes": ["Without the coupling, the valence edge at Γ has three levels within 69 meV. With it, the second pair of levels there lies 31 meV lower than the first, and the third 119 meV lower. That fits one threefold level which the crystal field has split, with a split-off energy of 82 meV, though the levels' orbitals weren't examined.", "Without the coupling, the conduction edge isn't a threefold level that lies clear of the other bands, so it gets no split-off energy.", "Spins at the valence edge: the band's two branches lie within 1 meV of each other. Near Γ they have no splitting that is linear in k, or one with a coefficient under 0.05 eV Å. The fit gives about 0.006, which is too small to be resolved here.", "Spins at the conduction edge: the band's two branches lie within 1 meV of each other. Near Γ they have no splitting that is linear in k, or one with a coefficient under 0.05 eV Å. The fit gives about 0.007, which is too small to be resolved here."]}, "run_times": {"this_property": ["r²SCAN+SOC single point with band energies (14 atoms, 3×3×3 k-mesh, with a search for the band edges over many further k-points): 35 s on 16 vCPUs (Intel Xeon)."]}}